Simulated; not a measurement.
{"formula": "Rb2S2O3·H2O", "space_group": "C2/m", "property": "band gap", "method": {"name": "HSE06, without phonons or spin–orbit coupling, but for the values that name the coupling", "program": "dft"}, "notes": ["Coordinates of k are in the reciprocal axes of the conventional cell."], "caution": "The crystal's structure or ground state is in some doubt; see the notes after the results.", "structure": {"cell": {"a": 10.313, "b": 5.938, "c": 11.871, "beta": 114.82}, "sites": [["Rb", "4i", 0.1316, 0, 0.4281], ["Rb", "4i", 0.3277, 0, 0.8301], ["H", "4i", -0.0526, 0, 0.0878], ["H", "4i", 0.1136, 0, 0.1342], ["S", "4i", 0.3193, 0, 0.1246], ["S", "4i", 0.4113, 0, 0.3149], ["O", "4i", 0.0358, 0, 0.1617], ["O", "4i", 0.4324, 0, 0.6432], ["O", "8j", 0.1369, 0.2953, 0.6432]], "relaxed_in": "r²SCAN", "starting_structure": "a calculated one from the Materials Project"}, "values": {"band_gap_eV": 4.81, "gap_type": "indirect", "valence_top_at": "zone-boundary point k = (1, 0, 0)", "conduction_bottom_at": "Γ", "least_direct_gap_eV": 4.91, "least_direct_gap_at": "Γ", "band_gap_with_spin_orbit_eV": 4.81}, "ground_state": {"method": "r²SCAN", "program": "dft", "energy_above_hull_meV_per_atom": 44, "band_gap_eV": 4.01, "magnetic_order": "none"}, "notes_on_the_results": {"notes": ["Spin–orbit coupling doesn't change the gap in r²SCAN on this structure, and so is taken not to change HSE06's.", "The remaining notes are on the crystal's structure and ground state.", "The crystal's relaxation moved far from the starting structure."], "on_the_method": {"known_error": "In our tests on crystals other than halides to which it gave 4 to 6 eV, HSE06 missed 14 measured band gaps by 0.4 eV on average, nearly always too narrow, and 28 edges of absorption by as much, either way."}}, "run_times": {"this_property": ["HSE06 single point with band energies (20 atoms, 15 k-points, bands at 5 k-points): 14 s on 16 vCPUs (AMD EPYC).", "r²SCAN+SOC single point with band energies (20 atoms, 32 k-points, with a search for the band edges over many further k-points): 14 s on 16 vCPUs (AMD EPYC).", "Together these used 7.5 vCPU-minutes.", "Of these, the runs added for a study of the band edges with spin–orbit coupling (methods run: r²SCAN+SOC) used 3.7 vCPU-minutes.", "A calculation may also rest on runs that weren't added for it."]}}